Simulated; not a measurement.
{"formula": "Ca2Ir3PdGa4", "space_group": "P-4m2", "property": "surface energy and work function", "of": {"face": "(1 0 1)", "terminations": ["PdGa, with IrGa at 0.51 Å beneath it as cut", "2 Ca, with IrGa at 0.97 Å beneath it as cut"]}, "method": {"name": "r²SCAN on a slab", "program": "dft", "known_error": "In our r²SCAN tests, work functions were 0.2 eV too low on average and up to 0.7 (37 faces of 16 crystals), and five elements' mean surface energies within 21% of measurement; compounds' are untested."}, "notes": ["The surface stress is rough: in our test on one face of a metal, it went from 0.8 to 1.9 N/m with the mesh and the thickness.", "The slab's two sides differ, so its energy and stress are their means, and any pair of numbers is in the order of the terminations.", "The slab is bare and stoichiometric. A learned potential (PET-OMat) chose its cut and starting positions, from which r²SCAN relaxed it, with its middle held. A reconstruction may have been missed, and no other thickness was tried.", "The values leave out spin–orbit coupling."], "values": {"mean_surface_energy_J_per_m2": 1.35, "work_function_eV": [4.61, 2.57], "mean_tensile_surface_stress_averaged_over_directions_N_per_m": 0.8, "outer_atoms_move_out_from_slab_middle_A": [{"Ga": -0.07, "Pd": -0.3}, {"Ca": {"least": -0.34, "greatest": -0.23}}]}, "structure": {"cell": {"a": 4.209, "c": 10.284}, "sites": [["Ca", "2g", 0, 0.5, 0.2488], ["Ir", "1a", 0, 0, 0], ["Ir", "2g", 0, 0.5, 0.6318], ["Pd", "1b", 0.5, 0.5, 0], ["Ga", "1c", 0.5, 0.5, 0.5], ["Ga", "1d", 0, 0, 0.5], ["Ga", "2g", 0, 0.5, 0.8704]], "relaxed_in": "r²SCAN", "starting_structure": "a calculated one from the Alexandria database", "slab": {"atoms": 30, "thickness_A": 11.7, "surface_cell": {"a": 4.21, "b": 11.11, "gamma": 90.0}}}, "ground_state": {"method": "r²SCAN", "program": "dft", "energy_above_hull_meV_per_atom": 0, "magnetic_order": "none"}, "notes_on_the_results": {"notes": ["The cut breaks 17.1 Ca–Ga (3.22 to 3.33 Å), 10.7 Ca–Ir (3.22 to 3.31 Å), 6.4 Ca–Pd (3.31 Å), 6.4 Ir–Ga (2.49 to 2.50 Å), 4.3 Ga–Ga (2.98 Å), 4.3 Ir–Pd (2.98 Å) and 2.1 Pd–Ga (2.49 Å) bonds per nm², for the two new faces together.", "Another cut of this face gives 1.33 J/m², as the mean of its two sides."]}, "run_times": {"this_property": ["The learned potential PET-OMat, first guess at the structure, which DFT may not use (10 atoms): 17 s on 4 vCPUs (AMD EPYC).", "The learned potential PET-OMat, screening and relaxations of candidate slabs, 3 runs (at most 112 atoms): from 26 s (1 face) to 5.7 min (13 faces) on 16 vCPUs (AMD EPYC), summing to 7.0 min.", "r²SCAN relaxation in a fixed cell, 4 runs (cell with vacuum): from 44 s (30 atoms, 36 k-points, 5 steps) to 65 s (30 atoms, 36 k-points, 4 steps) on 16 vCPUs, summing to 3.5 min.", "r²SCAN single point, 7 runs: from 24 s (20 atoms, 169 k-points, cell with vacuum) to 90 s (30 atoms, 65 k-points, cell with vacuum) on 16 vCPUs, summing to 5.9 min.", "Together these used 4.4 vCPU-hours.", "These runs were for 4 cuts of its faces together."]}}